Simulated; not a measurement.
{"formula": "Ca2Zn3Ga4Si", "space_group": "P-4m2", "property": "plasma frequency and Fermi velocity", "method": {"name": "r²SCAN", "program": "The DFT code and BoltzTraP2 26.3.1", "known_error": "In our tests on 28 metals, its plasma frequencies missed the measured ones by 13% in the median and were mostly too high, most of all in the magnets Fe and FeSn, at 1.7 and 2.6 times the measured."}, "notes": ["BoltzTraP2 interpolated the bands from 693 irreducible k-points. The sums over the Fermi surface are at 300 K, without spin–orbit coupling. The plasma frequency is Drude's, unscreened. All electrons are taken to have one mean free path λ, which isn't calculated. Correlations that make electrons heavier are left out."], "structure": {"cell": {"a": 4.119, "c": 10.972}, "sites": [["Ca", "2g", 0, 0.5, 0.2524], ["Zn", "1a", 0, 0, 0], ["Zn", "2g", 0, 0.5, 0.6384], ["Ga", "1c", 0.5, 0.5, 0.5], ["Ga", "1d", 0, 0, 0.5], ["Ga", "2g", 0, 0.5, 0.8612], ["Si", "1b", 0.5, 0.5, 0]], "relaxed_in": "r²SCAN", "starting_structure": "a calculated one from the Alexandria database"}, "values": {"plasma_frequency_eV": 4.9, "rms_fermi_velocity_1e5_m_per_s": 9.3, "resistivity_times_mean_free_path_1e-16_ohm_m2": 20.5, "lowest_plasma_frequency_eV": 1.54, "highest_plasma_frequency_eV": 5.9, "resistivity_times_mean_free_path_along_best_axis_1e-16_ohm_m2": 14.4, "resistivity_times_mean_free_path_along_worst_axis_1e-16_ohm_m2": 143}, "ground_state": {"method": "r²SCAN", "program": "dft", "energy_above_hull_meV_per_atom": 53, "magnetic_order": "none"}, "notes_on_the_results": {"notes": ["The plasma frequency is 5.90 eV in the ab plane and 1.54 along c, with a root mean square of 4.90. On their own k-mesh, these sums have 0.20 states per eV and atom at the Fermi level.", "The resistivity times λ is 14.4 × 10⁻¹⁶ Ω m² in the ab plane and 143 along c, with a harmonic mean of 20.5."]}, "run_times": {"this_property": ["r²SCAN single point with band energies (10 atoms, 256 k-points, bands at 50 k-points): 24 s on 4 vCPUs (Intel Xeon).", "r²SCAN single point with band energies, 6 runs (10 atoms, 256 k-points): from 8 s (bands at 276 k-points) to 23 s (bands at 115 k-points) on 16 vCPUs, summing to 1.7 min.", "BoltzTraP2, band interpolation and Boltzmann transport, 4 runs (10 atoms, 4 bands): from 6 s (50 irreducible k-points) to 8 s (693 irreducible k-points) on 4 vCPUs (AMD EPYC), summing to 28 s.", "Together these used 31 vCPU-minutes."]}}